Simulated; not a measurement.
{"material": "amorphous SiO₂/largely crystalline HfO₂ with an oxide layer of 75% Sc and 25% Ta", "family": "dipole layers between amorphous silica and largely crystalline hafnia", "design": {"dopant": "Ta", "codopant": "Sc", "share": 75}, "added_cations_1e14_per_cm2": {"Sc": 5.44, "Ta": 1.81}, "method": "Learned potentials made this structure. NEP89 quenched the two films, and PET-MAD relaxed them, and then, with every mass set to 25 u, melted the middle of the stack at 5000 K, held it at 3200 K for 4.5 ps, cooled it to 1400 K in 9 ps and then to 100 K, and relaxed it. r²SCAN at 500 eV (PAW, Γ point, dipole correction) then relaxed it for up to 12 steps, towards 0.12 eV/Å. Atoms tagged 0 stayed where the potentials put them, and those tagged 2 moved as one body. The undoped stacks' and crystalline oxides' values were calculated beforehand in the DFT code, with the same PAW files. A threshold shift is the vacuum step of a blank, which is the same stack with a layer of HfO₂, less this stack's.", "check_against_measurements": "This method missed its check: for six elements, differences between mean shifts were 0.32 V off, where 0.25 was allowed and predicting no change gives 0.44. That supports a large change's direction, and not its size. The other quantities are unchecked. Measured with Sc alone, in other stacks: −0.05 V for a whole film of its oxide, with fixed charge taken out (Adachi et al., ECS Transactions 11(4), 157, 2007).", "limits": "There is no silicon channel, gate metal or fixed charge, and the layer was put at the interface by hand. The potentials have no explicit long-range electrostatics. PET-MAD's energies favour large dipoles more than r²SCAN's do, so it probably exaggerates differences between layers. The slab's free faces can set its gap. The melt's height is fixed by an assumed volume for each oxide, which the added thickness mostly repeats.", "note": "This is one small glass. Its step scatters from glass to glass by 0.6 to 1.2 V, depending on the layer, so only the mean of many is a prediction. A state's shares are as the DFT code divides it among the atoms, and another division would give other shares.", "zero_of_the_shifts": "The blank only adds HfO₂ to HfO₂, which should shift nothing, yet its vacuum step lies 0.26 ± 0.05 V from that of the stack with no layer, for an unknown cause. So the zero of these shifts is unsure by about that much, and those from the blank were mostly more negative than the measured ones. This layer's mean shift is negative from the blank and positive from the stack with no layer, so the calculation doesn't show which way it moves a threshold.", "threshold_shift_of_all_cells_V": {"mean": -0.131, "standard_error": 0.081, "cells": 126, "mean_from_the_stack_with_no_layer": 0.129}, "r2SCAN": {"vacuum_step_hafnia_less_silica_eV": -1.483, "slab_gap_eV": 3.788, "highest_filled_state_shares": {"Si": 0.02, "O": 0.94, "Hf": 0.02, "Sc": 0.02, "Ta": 0.0}, "lowest_empty_state_shares": {"Si": 0.0, "O": 0.31, "Hf": 0.06, "Sc": 0.03, "Ta": 0.59}, "threshold_shift_V": -0.35, "largest_force_left_eV_per_angstrom": 0.104, "dopants": {"Sc": {"effective_coordination_number": 4.99, "oxygen_bond_angstrom": 2.088, "share_of_its_oxygens_on_Si": 0.25, "share_of_its_oxygens_on_Hf": 0.79}, "Ta": {"effective_coordination_number": 5.25, "oxygen_bond_angstrom": 1.96, "share_of_its_oxygens_on_Si": 0.1, "share_of_its_oxygens_on_Hf": 0.7}}, "Si_O_Si_bridges": 43, "oxygens_on_one_Si": 10, "O_O_bonds": 0}, "structure_from_the_learned_potentials": {"cell_angstrom": [10.5, 10.5, 29.0], "elements": "Si O O O O Si O Si O O O O O O O O Si O O O O Si Si O Si Si Si Si O O O O O O O O O Si O O O Si Si O O O Si O Si Si Si Si O O Si O O O O O O O Si Si O O Si Si O Si O O Hf O O O Hf O O Hf O Hf Hf Hf O O O Hf Hf Hf O O O O O O O O O O O Hf O Hf Hf O O O Hf Hf O Hf O Hf O O O O O Hf Hf O O O O O Hf O O O O Hf Hf O Hf O O O O O O O Hf Hf O Sc O Sc Ta O O O O O O O O Sc O Sc Sc O O O Sc Ta", "tags": "1111100110011010000000000111011101111111110010011001101101101011000000012121111111212112121212121221222211211111112122222122211122122111222212221111111111111111111111", "positions_angstrom": [[1.746, 9.498, 11.188], [6.173, 4.885, 13.98], [5.73, 9.552, 16.315], [1.476, 5.468, 12.286], [4.32, 0.326, 10.36], [8.188, 0.898, 6.788], [1.486, 5.811, 5.14], [4.293, 0.162, 11.991], [5.721, 4.172, 17.853], [5.612, 6.841, 7.136], [10.018, 4.666, 8.399], [8.336, 3.373, 10.149], [3.452, 6.188, 16.339], [2.063, 1.444, 7.76], [8.876, 9.095, 10.177], [3.98, 1.221, 5.811], [5.26, 0.381, 6.382], [0.76, 6.857, 7.455], [5.217, 0.581, 7.982], [10.128, 4.132, 5.892], [8.543, 2.496, 7.115], [6.962, 6.324, 7.935], [1.515, 7.2, 6.049], [6.756, 0.891, 5.976], [4.861, 9.972, 9.09], [1.102, 6.588, 11.198], [9.555, 2.393, 10.684], [8.358, 0.494, 13.016], [9.312, 0.175, 5.814], [5.165, 9.385, 12.397], [10.119, 7.227, 11.511], [2.173, 3.011, 13.063], [3.102, 7.544, 6.262], [2.149, 7.878, 11.256], [4.288, 1.479, 12.956], [2.751, 10.147, 12.221], [6.257, 9.353, 9.666], [0.936, 3.971, 12.696], [1.754, 10.219, 9.757], [10.355, 1.587, 9.463], [6.673, 5.377, 9.233], [5.922, 5.092, 12.374], [1.259, 4.335, 5.853], [4.125, 8.691, 8.397], [1.346, 5.873, 9.769], [7.865, 5.227, 7.069], [2.407, 1.551, 6.129], [2.994, 8.543, 14.454], [2.117, 9.789, 15.093], [0.943, 5.465, 8.276], [9.067, 4.085, 7.148], [7.729, 9.155, 9.07], [5.897, 3.815, 11.306], [0.387, 9.993, 7.679], [9.51, 8.755, 11.599], [8.532, 9.364, 12.732], [1.448, 0.438, 5.433], [0.532, 9.54, 15.365], [5.445, 7.374, 14.562], [7.754, 7.709, 8.367], [0.146, 3.32, 11.43], [8.077, 10.421, 8.134], [7.188, 4.484, 10.499], [3.138, 2.076, 13.968], [0.643, 8.482, 5.496], [5.111, 9.277, 6.057], [0.287, 9.986, 6.056], [4.492, 8.036, 6.94], [2.027, 2.975, 5.396], [0.948, 0.635, 8.68], [1.867, 4.512, 7.356], [3.687, 2.927, 15.228], [8.416, 9.7, 22.322], [3.194, 1.108, 18.328], [4.535, 9.694, 23.808], [0.771, 0.611, 17.927], [1.691, 2.593, 17.92], [8.477, 9.789, 16.446], [8.304, 4.53, 18.395], [2.236, 9.702, 18.507], [8.772, 7.593, 18.046], [4.668, 7.718, 19.807], [0.581, 0.939, 23.419], [4.304, 8.113, 16.141], [7.3, 0.952, 22.039], [0.525, 4.464, 17.839], [6.438, 8.139, 18.99], [5.832, 0.946, 23.432], [10.141, 4.471, 15.844], [3.173, 6.185, 22.328], [8.655, 2.667, 20.18], [1.726, 9.687, 23.846], [6.266, 0.624, 18.812], [4.535, 6.188, 23.81], [0.645, 6.173, 19.683], [1.727, 6.184, 23.847], [3.113, 4.124, 17.979], [6.98, 6.2, 23.86], [1.73, 2.685, 23.846], [0.649, 2.669, 19.628], [4.585, 4.444, 21.845], [0.583, 7.937, 23.423], [4.581, 0.942, 21.847], [0.582, 4.437, 23.422], [6.959, 0.359, 15.438], [5.931, 5.929, 19.826], [4.538, 2.696, 23.801], [6.396, 6.572, 16.859], [9.965, 4.447, 19.672], [10.141, 7.919, 19.681], [3.448, 6.118, 20.164], [4.594, 1.131, 19.777], [0.449, 2.576, 16.263], [4.502, 4.336, 19.617], [9.828, 0.951, 21.835], [5.845, 2.792, 19.932], [9.832, 7.945, 21.839], [4.585, 7.936, 21.85], [9.785, 9.7, 23.793], [5.832, 4.447, 23.434], [8.418, 6.2, 22.328], [3.689, 9.668, 20.13], [7.303, 7.948, 22.042], [6.981, 2.698, 23.854], [6.978, 9.698, 23.852], [8.615, 6.282, 20.189], [7.19, 2.582, 18.401], [8.708, 9.683, 20.032], [2.054, 0.937, 22.031], [9.786, 6.195, 23.801], [0.306, 9.688, 11.837], [8.416, 2.701, 22.324], [3.171, 9.688, 22.329], [0.795, 9.662, 20.01], [10.002, 0.907, 19.695], [9.03, 0.921, 14.454], [9.83, 4.448, 21.839], [2.059, 7.935, 22.038], [7.303, 4.454, 22.044], [2.055, 4.436, 22.033], [3.359, 2.751, 20.266], [9.788, 2.696, 23.795], [5.834, 7.944, 23.437], [3.171, 2.688, 22.324], [3.566, 7.991, 18.174], [9.854, 8.04, 16.205], [6.819, 0.677, 13.472], [9.996, 0.757, 16.216], [7.068, 6.252, 15.087], [0.854, 8.15, 17.934], [2.277, 0.799, 14.556], [7.424, 5.562, 11.742], [2.872, 9.667, 16.528], [10.473, 4.177, 13.955], [8.456, 7.405, 14.837], [0.434, 6.302, 16.084], [4.714, 6.101, 12.142], [4.363, 4.399, 16.355], [8.22, 4.858, 15.741], [4.22, 7.803, 12.921], [7.54, 9.676, 18.305], [6.851, 1.979, 16.476], [8.876, 1.344, 11.728], [8.806, 1.212, 18.092], [1.766, 6.209, 17.726], [7.332, 6.242, 18.594]]}, "structure_after_r2SCAN": {"cell_angstrom": [10.5, 10.5, 29.0], "elements": "Si O O O O Si O Si O O O O O O O O Si O O O O Si Si O Si Si Si Si O O O O O O O O O Si O O O Si Si O O O Si O Si Si Si Si O O Si O O O O O O O Si Si O O Si Si O Si O O Hf O O O Hf O O Hf O Hf Hf Hf O O O Hf Hf Hf O O O O O O O O O O O Hf O Hf Hf O O O Hf Hf O Hf O Hf O O O O O Hf Hf O O O O O Hf O O O O Hf Hf O Hf O O O O O O O Hf Hf O Sc O Sc Ta O O O O O O O O Sc O Sc Sc O O O Sc Ta", "tags": "1111100110011010000000000111011101111111110010011001101101101011000000012121111111212112121212121221222211211111112122222122211122122111222212221111111111111111111111", "positions_angstrom": [[1.752, 9.452, 11.171], [6.188, 4.772, 13.927], [5.807, 9.396, 16.307], [1.481, 5.413, 12.284], [4.318, 0.324, 10.354], [8.188, 0.898, 6.788], [1.486, 5.811, 5.14], [4.297, 0.112, 11.975], [5.746, 4.018, 17.838], [5.612, 6.841, 7.136], [10.018, 4.666, 8.399], [8.337, 3.321, 10.093], [3.484, 6.073, 16.324], [2.063, 1.444, 7.76], [8.896, 9.079, 10.158], [3.98, 1.221, 5.811], [5.26, 0.381, 6.382], [0.76, 6.857, 7.455], [5.217, 0.581, 7.982], [10.128, 4.132, 5.892], [8.543, 2.496, 7.115], [6.962, 6.324, 7.935], [1.515, 7.2, 6.049], [6.756, 0.891, 5.976], [4.861, 9.972, 9.09], [1.116, 6.54, 11.195], [9.546, 2.362, 10.665], [8.375, 0.432, 12.987], [9.312, 0.175, 5.814], [5.168, 9.328, 12.353], [10.129, 7.175, 11.486], [2.16, 2.906, 13.006], [3.102, 7.544, 6.262], [2.156, 7.834, 11.244], [4.303, 1.425, 12.934], [2.756, 10.107, 12.199], [6.264, 9.359, 9.663], [0.947, 3.91, 12.674], [1.749, 10.201, 9.752], [10.352, 1.576, 9.447], [6.67, 5.361, 9.217], [5.943, 4.996, 12.326], [1.259, 4.335, 5.853], [4.125, 8.691, 8.397], [1.377, 5.838, 9.766], [7.865, 5.227, 7.069], [2.407, 1.551, 6.129], [3.043, 8.454, 14.405], [2.165, 9.684, 15.068], [0.943, 5.465, 8.276], [9.067, 4.085, 7.148], [7.736, 9.156, 9.066], [5.905, 3.743, 11.236], [0.387, 9.993, 7.679], [9.522, 8.703, 11.577], [8.534, 9.301, 12.703], [1.448, 0.438, 5.433], [0.587, 9.412, 15.341], [5.471, 7.258, 14.526], [7.754, 7.709, 8.367], [0.119, 3.307, 11.415], [8.077, 10.421, 8.134], [7.192, 4.426, 10.445], [3.136, 2.001, 13.931], [0.643, 8.482, 5.496], [5.111, 9.277, 6.057], [0.287, 9.986, 6.056], [4.492, 8.036, 6.94], [2.027, 2.975, 5.396], [0.948, 0.635, 8.68], [1.867, 4.512, 7.356], [3.683, 2.865, 15.173], [8.418, 9.536, 22.292], [3.217, 0.951, 18.305], [4.537, 9.53, 23.778], [0.794, 0.466, 17.915], [1.713, 2.445, 17.927], [8.539, 9.648, 16.418], [8.337, 4.378, 18.343], [2.257, 9.551, 18.487], [8.792, 7.427, 18.002], [4.691, 7.558, 19.782], [0.583, 0.775, 23.389], [4.338, 7.989, 16.114], [7.302, 0.788, 22.009], [0.552, 4.317, 17.838], [6.468, 7.971, 18.979], [5.834, 0.782, 23.402], [10.163, 4.338, 15.848], [3.175, 6.021, 22.298], [8.653, 2.513, 20.15], [1.728, 9.523, 23.816], [6.288, 0.466, 18.808], [4.537, 6.024, 23.78], [0.636, 6.029, 19.659], [1.729, 6.02, 23.817], [3.129, 3.99, 17.948], [6.982, 6.036, 23.83], [1.732, 2.521, 23.816], [0.649, 2.519, 19.618], [4.587, 4.28, 21.814], [0.585, 7.773, 23.393], [4.583, 0.778, 21.817], [0.584, 4.273, 23.392], [7.018, 0.217, 15.407], [5.936, 5.77, 19.784], [4.54, 2.532, 23.771], [6.425, 6.403, 16.81], [9.969, 4.292, 19.644], [10.141, 7.779, 19.648], [3.458, 5.963, 20.123], [4.609, 0.968, 19.755], [0.48, 2.444, 16.263], [4.514, 4.176, 19.588], [9.83, 0.787, 21.805], [5.85, 2.631, 19.911], [9.834, 7.781, 21.809], [4.587, 7.772, 21.82], [9.787, 9.536, 23.763], [5.834, 4.283, 23.404], [8.42, 6.036, 22.298], [3.699, 9.506, 20.111], [7.305, 7.784, 22.012], [6.983, 2.534, 23.824], [6.98, 9.534, 23.822], [8.61, 6.123, 20.157], [7.198, 2.418, 18.385], [8.715, 9.523, 19.986], [2.056, 0.773, 22.001], [9.788, 6.031, 23.771], [0.319, 9.628, 11.836], [8.418, 2.537, 22.294], [3.173, 9.524, 22.299], [0.816, 9.51, 19.997], [10.012, 0.748, 19.669], [9.074, 0.806, 14.425], [9.832, 4.284, 21.808], [2.061, 7.771, 22.008], [7.305, 4.29, 22.014], [2.057, 4.272, 22.003], [3.364, 2.593, 20.229], [9.79, 2.532, 23.765], [5.836, 7.78, 23.407], [3.173, 2.524, 22.294], [3.612, 7.862, 18.144], [9.896, 7.9, 16.174], [6.841, 0.609, 13.458], [10.045, 0.624, 16.198], [7.109, 6.124, 15.036], [0.874, 8.011, 17.915], [2.325, 0.704, 14.555], [7.447, 5.472, 11.709], [2.915, 9.538, 16.503], [10.514, 4.082, 13.961], [8.489, 7.283, 14.797], [0.462, 6.156, 16.091], [4.756, 6.027, 12.078], [4.388, 4.287, 16.339], [8.246, 4.724, 15.689], [4.27, 7.716, 12.888], [7.538, 9.516, 18.247], [6.865, 1.813, 16.462], [8.882, 1.305, 11.71], [8.834, 1.073, 18.064], [1.789, 6.063, 17.719], [7.345, 6.086, 18.557]]}, "run_times": ["melt and quench of 2 cells with the learned potential PET-MAD, 64 runs (166 atoms): 2,144 to 5,477 s each on 4 vCPUs (AMD EPYC, Intel Xeon).", "r²SCAN relaxation, 127 runs (166 atoms): 121 to 1,001 s each on 16 vCPUs (AMD EPYC, Intel Xeon).", "HSE06 single point, 4 runs (166 atoms): 422 to 528 s each on 16 vCPUs (AMD EPYC)."]}